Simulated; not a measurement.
{"title": "Br* + H* → HBr(g), at the two atoms of one dimer (Ge–Br and Sn–H) on otherwise Cl-covered Ge(001)-2×1", "sort": "recombinative desorption", "process": "epitaxy on Ge from the vapour, or its doping, pretreatment or contamination", "equation": "Br* + H* → HBr(g)", "surface": "Cl-covered Ge(001)-2×1: rows of dimers, eight to a cell. Each dangling bond bears Cl, except at the reacting site. The site is the two atoms of one dimer (Ge and Sn), of which the first bears Br and the second H. In the equation, * marks a group on the surface.", "series": [{"series": "recombinative desorption, as the reaction changes (crystal: Ge; face: (001)-2×1; cover of the other sites: Cl; site: the two atoms of one dimer; site's atoms: Ge and Sn)", "what_changes": "the reaction", "here": "Br* + H* → HBr(g), at the two atoms of one dimer (Ge–Br and Sn–H)"}, {"series": "recombinative desorption, as the site's atoms change (reaction: Br* + H* → HBr(g); crystal: Ge; face: (001)-2×1; cover of the other sites: Cl; site: the two atoms of one dimer)", "what_changes": "the site's atoms", "here": "at the two atoms of one dimer (Ge–Br and Sn–H)"}, {"series": "recombinative desorption, as the cover of the other sites changes (reaction: Br* + H* → HBr(g); crystal: Ge; face: (001)-2×1; at the two atoms of one dimer (Ge–Br and Sn–H))", "what_changes": "the cover of the other sites", "here": "Cl"}], "method": {"slab": "The slab has 7 atomic layers, and was built at the bulk's r²SCAN+rVV10 lattice constants. Its lowest two layers are held, as is the underside's ending of H. The top's reconstruction and cover were chosen, and weren't tested against others. For this record DFT relaxed all but the 64 held atoms of the slab's 160 (SnGe₁₁₁H₃₃BrCl₁₄), in a periodic cell of 16.00 by 16.00 Å at 90° (2.56 nm²) that is 25 Å high.", "dft": "Plane-wave PAW DFT in our DFT code, with a cutoff of 510 eV (around which the plane waves fade out), the single k-point (0.25, 0.25), Gaussian smearing of 0.02 eV and a dipole correction. Each gas is one molecule in a box, at the same cutoff. Structures were converged on r²SCAN+rVV10's own forces, to 0.03 eV/Å unless a doubt says otherwise, by our optimiser, in which a learned potential only chooses the next point. Each energy is then a single point with a search for lower electronic states, magnetic ones included. The values in HSE06-D3(BJ), rev-vdW-DF2 and RPBE are such single points on r²SCAN+rVV10's structures, and not those methods' own minima or saddles. RPBE has no dispersion term, so can put a state that dispersion binds, as it does a large adsorbed molecule, far too high.", "search": "Paths were searched with the potential PET-MAD (PET-MAD-S 1.6, learned from r²SCAN without spin), with D3(BJ) added. From 3 choices of reacting atoms it relaxed 189 poses with the bonds half made, tried to climb from 3 of them to saddles, and drove the bonds from 20 other starts, and found 23 paths, repeats included. One of the lowest paths was then tried in DFT. Each saddle has a negative curvature in DFT, and was followed down on both sides. A lower path, or another reaction altogether, may exist.", "clusters": "A value “on a cluster” is the slab's in HSE06-D3(BJ), plus the named method's less HSE06-D3(BJ)'s on H13BrGe8Sn, which is cut from each structure around the reacting atoms, with H on its 12 cut bonds. A gas is its own cluster. Those runs are our DFT code's, all-electron and scalar-relativistic, with the functionals in x2c-TZVPPall with added diffuse functions, and with no counterpoise correction. Whatever the cluster leaves out, such as most of a molecule's binding by dispersion, stays the hybrid's. As a test of the cut, the change from r²SCAN+rVV10 to HSE06-D3(BJ) in the barrier differs by 0.02 eV between cluster and slab, or 1% of that value.", "zero_point_terms": "They are harmonic, from the vibrations of 8 atoms at and around the reacting bonds, with all the others held. Each is for r²SCAN+rVV10's own states, and needn't suit a method whose value is between others.", "warnings": "The optimiser's points go through the program's interface for dynamics, which can warn of a trajectory's energy whenever the search jumps to an unrelated structure. A real change of electronic state at a given structure shows against its single point, and is then listed as a doubt."}, "known_errors": ["This sort of step missed our check against measurements. Against 6 measured barriers to the desorption of H₂ from Si, Ge and diamond, and of HCl and HBr from Ge, with zero-point terms added and the lowest of our mechanisms for each, r²SCAN+rVV10 was off by 0.33 eV on average (15% of their mean size), and too high in 4. On the same structures the error was 0.34 eV (15%) in HSE06-D3(BJ), 0.43 eV (19%) in rev-vdW-DF2, 0.49 eV (21%) in RPBE. Of 8 differences over 0.3 eV between those cases, r²SCAN+rVV10 had the right sign in 8, and was off by 0.63 eV (39%) on average. Most of the references rest on desorption peaks with an assumed prefactor, and are uncertain by about 15%. The largest misses, on diamond, are each for one mechanism. ", "In 94 random steps of this kind, a second search with two to four times the tries found a path more than 0.1 eV lower, or one with no barrier, in 6, where barriers averaged 1.0 eV. Six slower ones hadn't ended, and neither search can find a mechanism that wasn't among its routes.", "On our structures, mostly of non-metals, VASP's single points repeated 133 of r²SCAN+rVV10's barriers to 0.008 eV on average (1% of their mean size), and 159 reaction energies to 0.012 eV (1%). A finer k-mesh moved such values by under 0.01 eV on average (under 1%), and by 0.17 eV at most.", "Energies are electronic ones, extrapolated to no smearing, with no zero-point, thermal or entropy terms and no spin–orbit coupling. They hold for this slab and coverage, and the slab's size wasn't varied for this case."], "reacting_bonds": {"site_and_mechanism": "the two groups join and leave", "bonds_to_form": ["Br160–H159"], "bonds_to_break": ["Sn12–H159"], "bonds_free_to_break_or_stay": ["Ge11–Br160"]}, "outcome": "One saddle was found on the path. The path's largest rise is from the surface before the step to the products apart.", "values": [{"quantity": "barrier", "definition": "The energy of the saddle less that of the surface before the step.", "eV": {"r²SCAN+rVV10": 1.3, "HSE06-D3(BJ)": 1.37, "rev-vdW-DF2": 1.02, "RPBE": 1.04, "ωB97M-V on a cluster": 1.66}, "agreement": "The slab's 3 methods with dispersion span 0.35 eV, or 27% of r²SCAN+rVV10's value.", "zero_point_term_to_add_eV": {"r²SCAN+rVV10": -0.08}}, {"quantity": "reverse barrier", "definition": "The energy of the saddle less that of the path's end.", "eV": {"r²SCAN+rVV10": 0.2, "HSE06-D3(BJ)": 0.31, "rev-vdW-DF2": 0.29, "RPBE": 0.29, "ωB97M-V on a cluster": 0.52}, "agreement": "The slab's 3 methods with dispersion span 0.11 eV, or 55% of r²SCAN+rVV10's value.", "zero_point_term_to_add_eV": {"r²SCAN+rVV10": -0.07}}, {"quantity": "largest rise", "definition": "Each method's own largest rise from one state to a later one, between the reactants and the products, among the states that it calculated. In r²SCAN+rVV10 it's from the surface before the step to the products apart.", "eV": {"r²SCAN+rVV10": 1.71, "HSE06-D3(BJ)": 1.72, "rev-vdW-DF2": 1.26, "RPBE": 1.04, "ωB97M-V on a cluster": 1.79}, "agreement": "The slab's 3 methods with dispersion span 0.46 eV, or 27% of r²SCAN+rVV10's value.", "zero_point_term_to_add_eV": {"r²SCAN+rVV10": -0.05}}, {"quantity": "reaction energy", "definition": "The energy of the products apart less that of the surface before the step. It's negative where the step releases energy. The surface after is the lowest of 3 relaxed forms.", "eV": {"r²SCAN+rVV10": 1.71, "HSE06-D3(BJ)": 1.72, "rev-vdW-DF2": 1.26, "RPBE": 0.85, "ωB97M-V on a cluster": 1.79}, "agreement": "The slab's 3 methods with dispersion agree on the sign, and span 0.46 eV, or 27% of r²SCAN+rVV10's value. RPBE, without dispersion, has the same sign as r²SCAN+rVV10.", "zero_point_term_to_add_eV": {"r²SCAN+rVV10": -0.05}}, {"quantity": "reaction energy before anything leaves", "definition": "The energy of the path's end less that of the surface before the step.", "eV": {"r²SCAN+rVV10": 1.1, "HSE06-D3(BJ)": 1.07, "rev-vdW-DF2": 0.73, "RPBE": 0.75, "ωB97M-V on a cluster": 1.14}, "agreement": "The slab's 3 methods with dispersion agree on the sign, and span 0.37 eV, or 34% of r²SCAN+rVV10's value. RPBE, without dispersion, has the same sign as r²SCAN+rVV10.", "zero_point_term_to_add_eV": {"r²SCAN+rVV10": -0.01}}, {"quantity": "desorption energy of what leaves", "definition": "The energy of the products apart less that of the path's end. It includes the surface's relaxation afterwards, and no barrier to it was searched for.", "eV": {"r²SCAN+rVV10": 0.61, "HSE06-D3(BJ)": 0.65, "rev-vdW-DF2": 0.53, "RPBE": 0.09, "ωB97M-V on a cluster": 0.65}, "agreement": "The slab's 3 methods with dispersion agree on the sign, and span 0.12 eV, or 20% of r²SCAN+rVV10's value. RPBE, without dispersion, has the same sign as r²SCAN+rVV10.", "zero_point_term_to_add_eV": {"r²SCAN+rVV10": -0.04}}], "rate_constants": {"about": "log₁₀ of rates in s⁻¹ over one saddle at one site, by harmonic transition-state theory. Each takes its method's energies, and r²SCAN+rVV10's quantum vibrations of the atoms that the zero-point terms cover, with those under 50 cm⁻¹ raised to that. The spread is that of the methods with dispersion. It isn't the whole error, since tunnelling, other paths, anharmonic motion and the other atoms' entropy are left out. None is given where a barrier is too low for the theory, or from a molecule that the method binds by under 3kT. They haven't been checked against measurements, and aren't rates of growth or etching.", "tables": [{"of": "From the surface before the step over the saddle. The products lie above this saddle, so the whole step can be far slower.", "rates": [{"celsius": 300, "log10_per_second": {"r²SCAN+rVV10": 2.1, "HSE06-D3(BJ)": 1.4, "rev-vdW-DF2": 4.5, "RPBE": 4.3, "ωB97M-V on a cluster": -1.1}, "spread_in_decades": 5.6}, {"celsius": 400, "log10_per_second": {"r²SCAN+rVV10": 3.7, "HSE06-D3(BJ)": 3.1, "rev-vdW-DF2": 5.8, "RPBE": 5.6, "ωB97M-V on a cluster": 1.0}, "spread_in_decades": 4.8}, {"celsius": 500, "log10_per_second": {"r²SCAN+rVV10": 4.9, "HSE06-D3(BJ)": 4.4, "rev-vdW-DF2": 6.8, "RPBE": 6.6, "ωB97M-V on a cluster": 2.6}, "spread_in_decades": 4.2}]}, {"of": "Backwards from the path's end over the saddle. The molecule can desorb instead, so this doesn't rank gases by how readily they react.", "rates": [{"celsius": 300, "log10_per_second": {"r²SCAN+rVV10": 10.4, "HSE06-D3(BJ)": 9.5, "rev-vdW-DF2": 9.7, "RPBE": null, "ωB97M-V on a cluster": 7.6}, "spread_in_decades": 2.8}, {"celsius": 400, "log10_per_second": {"r²SCAN+rVV10": 10.6, "HSE06-D3(BJ)": 9.8, "rev-vdW-DF2": 9.9, "RPBE": null, "ωB97M-V on a cluster": 8.2}, "spread_in_decades": 2.4}, {"celsius": 500, "log10_per_second": {"r²SCAN+rVV10": 10.7, "HSE06-D3(BJ)": 10.0, "rev-vdW-DF2": 10.1, "RPBE": null, "ωB97M-V on a cluster": 8.6}, "spread_in_decades": 2.1}]}]}, "states": {"about": "All of these are r²SCAN+rVV10's, unless a key names another method. An atom's number is its place in the cell, and a bonded neighbour is any atom within about 1.3 times the sum of the covalent radii, which at a saddle can be a mere contact. Energies count from the surface before the step, with any arriving gas far away. An imaginary wavenumber is from DFT's curvature along a direction that the optimiser's model gave, so its size is a lower limit. Stiff vibrations are the harmonic ones above 1300 cm⁻¹, of the atoms around the reacting bonds alone. Bader's charges are left out where their basins were doubtful, and on a slab with covalent bonds between like atoms, where their signs can mislead. Löwdin's are on another scale, and are too positive by the electrons that their orbitals miss, as their mean shows. A slab's gap and edges are those of the whole thin slab at its k-points, surface states and underside included, so they aren't the material's own. Those points omit Γ, so they can overstate even the slab's gap, and serve only to compare states. Where a molecule has no bound empty level, its LUMO is a state of its box. The dipole is the whole cell's, and is positive where its positive end is on top.", "in_order": [{"state": "the surface before the step", "is": "a minimum", "energy_eV": 0.0, "lengths_Å": {"Br160–H159": 4.37, "Sn12–H159": 1.7, "Ge11–Br160": 2.31}, "stiff_vibrations_per_cm": [1916], "bonded_neighbours_Å": {"Ge11": "Br160 2.31, Ge23 2.45, Ge27 2.45, Sn12 2.68", "Sn12": "H159 1.70, Ge28 2.61, Ge24 2.61, Ge11 2.68", "H159": "Sn12 1.70", "Br160": "Ge11 2.31"}, "loewdin_charges_e": {"Ge11": 0.19, "Sn12": 0.39, "H159": -0.02, "Br160": -0.14, "mean of all atoms": 0.03}, "gap_eV": {"r²SCAN+rVV10": 1.75, "HSE06-D3(BJ)": 2.15}, "band_edges_from_the_vacuum_eV": {"r²SCAN+rVV10": {"highest_filled": -6.5, "lowest_empty": -4.75}, "HSE06-D3(BJ)": {"highest_filled": -6.76, "lowest_empty": -4.61}}, "dipole_e_Å": -1.91}, {"state": "the path's start", "is": "a minimum", "energy_eV": 0.0, "lengths_Å": {"Br160–H159": 4.4, "Sn12–H159": 1.7, "Ge11–Br160": 2.31}}, {"state": "the saddle", "is": "a saddle", "energy_eV": 1.3, "lengths_Å": {"Br160–H159": 1.65, "Sn12–H159": 2.13, "Ge11–Br160": 2.57}, "angles_deg": {"Sn12–H159–Br160": 139, "Ge11–Br160–H159": 73}, "imaginary_wavenumber_per_cm": 356, "bonded_neighbours_Å": {"Ge11": "Ge23 2.44, Ge27 2.44, Br160 2.57, Sn12 2.72", "Sn12": "H159 2.13, Ge24 2.67, Ge28 2.67, Ge11 2.72", "H159": "Br160 1.65, Sn12 2.13", "Br160": "H159 1.65, Ge11 2.57"}, "loewdin_charges_e": {"Ge11": 0.14, "Sn12": 0.18, "H159": 0.11, "Br160": 0.04, "mean of all atoms": 0.03}, "gap_eV": {"r²SCAN+rVV10": 1.74, "HSE06-D3(BJ)": 2.14}, "dipole_e_Å": -1.74}, {"state": "the path's end", "is": "a minimum", "energy_eV": 1.1, "lengths_Å": {"Br160–H159": 1.43, "Sn12–H159": 3.56, "Ge11–Br160": 2.75}, "stiff_vibrations_per_cm": [2537], "bonded_neighbours_Å": {"Ge11": "Ge23 2.45, Ge27 2.45, Br160 2.75, Sn12 2.80", "Sn12": "Ge28 2.72, Ge24 2.72, Ge11 2.80", "H159": "Br160 1.43", "Br160": "H159 1.43, Ge11 2.75"}, "loewdin_charges_e": {"Ge11": 0.13, "Sn12": 0.17, "H159": 0.23, "Br160": 0.14, "mean of all atoms": 0.03}, "gap_eV": {"r²SCAN+rVV10": 1.59, "HSE06-D3(BJ)": 1.99}, "dipole_e_Å": -1.51}, {"state": "the surface after the step", "is": "a minimum", "bonded_neighbours_Å": {"Ge11": "Ge23 2.43, Ge27 2.43, Sn12 2.77", "Sn12": "Ge28 2.73, Ge24 2.73, Ge11 2.77"}, "loewdin_charges_e": {"Ge11": 0.2, "Sn12": 0.23, "mean of all atoms": 0.03}, "gap_eV": {"r²SCAN+rVV10": 1.05, "HSE06-D3(BJ)": 1.46}, "band_edges_from_the_vacuum_eV": {"r²SCAN+rVV10": {"highest_filled": -6.41, "lowest_empty": -5.36}, "HSE06-D3(BJ)": {"highest_filled": -6.65, "lowest_empty": -5.19}}, "dipole_e_Å": -1.84}, {"state": "the leaving gas", "is": "a molecule of HBr", "lengths_Å": {"Br160–H159": 1.42}, "stiff_vibrations_per_cm": [2637], "bonded_neighbours_Å": {"H159": "Br160 1.42", "Br160": "H159 1.42"}, "loewdin_charges_e": {"H159": 0.22, "Br160": -0.14, "mean of all atoms": 0.04}, "homo_lumo_gap_eV": {"r²SCAN+rVV10": 6.8, "HSE06-D3(BJ)": 7.32}}]}, "structures": {"about": "Positions in Å of the reacting groups and the atoms that hold them, with the vacuum along +z. The slab is periodic in its plane, so two bonded atoms may be printed a cell apart. The minima and saddles are r²SCAN+rVV10's.", "the path's start": "Ge11 8.65 8.00 15.40; Sn12 11.33 8.00 15.62; Ge23 8.09 6.01 14.08; Ge24 11.92 5.97 14.08; Ge27 8.09 9.99 14.08; Ge28 11.92 10.03 14.08; H159 11.93 8.00 17.21; Br160 7.54 8.00 17.42", "the saddle": "Ge11 8.85 8.00 15.19; Sn12 11.48 8.00 15.90; Ge23 8.06 5.98 14.08; Ge24 11.94 6.05 14.13; Ge27 8.06 10.02 14.08; Ge28 11.94 9.95 14.13; H159 10.08 8.00 17.50; Br160 8.44 8.00 17.73", "the path's end": "Ge11 8.92 8.00 15.22; Sn12 11.58 8.00 16.09; Ge23 8.08 6.01 14.07; Ge24 11.91 6.13 14.15; Ge27 8.08 9.99 14.07; Ge28 11.92 9.87 14.15; H159 8.78 7.98 18.29; Br160 7.53 8.00 17.60"}, "run_times": ["relaxations with the learned potential PET-MAD and D3(BJ) (160 atoms): 41 s on 8 vCPUs (AMD EPYC).", "search for the step's paths with the learned potential PET-MAD and D3(BJ) (160 atoms): 2,004 s on 16 vCPUs (Intel Xeon).", "r²SCAN+rVV10 relaxation in our DFT code, with the learned potential PET-MAD choosing the steps, 4 runs (158 to 160 atoms): 119 to 604 s each on 16 vCPUs (AMD EPYC, Intel Xeon).", "r²SCAN+rVV10 single point in our DFT code, with a search for lower electronic states, 8 runs (158 to 160 atoms): 245 to 1,937 s each on 16 vCPUs (AMD EPYC, Intel Xeon, Intel Xeon Platinum 8488C).", "r²SCAN+rVV10 search for saddles and their ends in our DFT code, with the learned potential PET-MAD choosing the steps (160 atoms): 1,878 s on 16 vCPUs (Intel Xeon).", "r²SCAN+rVV10 relaxation of a molecule in our DFT code, with the learned potential PET-MAD choosing the steps (2 atoms): 15 s on 8 vCPUs (Intel Xeon).", "r²SCAN+rVV10 single point of a molecule in our DFT code, with a search for lower electronic states (2 atoms): 30 s on 8 vCPUs (AMD EPYC 9755).", "rev-vdW-DF2 single point of a molecule in our DFT code, with a search for lower electronic states (2 atoms): 15 s on 8 vCPUs (AMD EPYC 9755).", "RPBE single point of a molecule in our DFT code, with a search for lower electronic states (2 atoms): 6 s on 8 vCPUs (AMD EPYC 9755).", "HSE06-D3(BJ) single point of a molecule in our DFT code, with a search for lower electronic states (2 atoms): 12 s on 8 vCPUs (AMD EPYC 9755).", "rev-vdW-DF2 single point in our DFT code, with a search for lower electronic states (160 atoms): 335 s on 16 vCPUs (AMD EPYC 9755).", "RPBE single point in our DFT code, with a search for lower electronic states (160 atoms): 188 s on 16 vCPUs (AMD EPYC).", "HSE06-D3(BJ) single point in our DFT code, with a search for lower electronic states (160 atoms): 41 s on one H100.", "rev-vdW-DF2 single points on 3 structures in our DFT code, with a search for lower electronic states (160 atoms): 794 s on 16 vCPUs (Intel Xeon).", "RPBE single points on 3 structures in our DFT code, with a search for lower electronic states (160 atoms): 553 s on 16 vCPUs (AMD EPYC).", "HSE06-D3(BJ) single points on 3 structures in our DFT code, with a search for lower electronic states (160 atoms): 118 s on one H100.", "r²SCAN+rVV10 force constants by finite differences in our DFT code, 4 runs (158 to 160 atoms): 1,038 to 4,525 s each on 16 vCPUs (AMD EPYC, Intel Xeon).", "r²SCAN+rVV10 force constants by finite differences in our DFT code (2 atoms): 36 s on 8 vCPUs (AMD EPYC 9755).", "single points of a molecule or a capped cluster in HSE06-D3(BJ), ωB97M-V, r²SCAN+rVV10, in a triple-zeta basis, in our DFT code, 3 runs (23 atoms): 39 to 81 s each on 16 vCPUs (AMD EPYC, Intel Xeon).", "single points of a molecule or a capped cluster in HSE06-D3(BJ), ωB97M-V, r²SCAN+rVV10, in a triple-zeta basis, in our DFT code, 2 runs (2 to 21 atoms): 6 to 131 s each on 8 vCPUs (Intel Xeon)."]}